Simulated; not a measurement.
{"formula": "CaPd12Sn3", "space_group": "P4/mmm", "property": "plasma frequency and Fermi velocity", "method": {"name": "r²SCAN", "program": "The DFT code and BoltzTraP2 26.3.1", "known_error": "In our tests on 28 metals, its plasma frequencies missed the measured ones by 13% in the median and were mostly too high, most of all in the magnets Fe and FeSn, at 1.7 and 2.6 times the measured."}, "notes": ["BoltzTraP2 interpolated the bands from 1309 irreducible k-points. The sums over the Fermi surface are at 300 K, without spin–orbit coupling. The plasma frequency is Drude's, unscreened. All electrons are taken to have one mean free path λ, which isn't calculated. Correlations that make electrons heavier are left out."], "structure": {"cell": {"a": 4.034, "c": 16.021}, "sites": [["Ca", "1a", 0, 0, 0], ["Pd", "1c", 0.5, 0.5, 0], ["Pd", "1d", 0.5, 0.5, 0.5], ["Pd", "2h", 0.5, 0.5, 0.2539], ["Pd", "4i", 0, 0.5, 0.1325], ["Pd", "4i", 0, 0.5, 0.3764], ["Sn", "1b", 0, 0, 0.5], ["Sn", "2g", 0, 0, 0.2519]], "relaxed_in": "r²SCAN", "starting_structure": "a calculated one from the Alexandria database"}, "values": {"plasma_frequency_eV": 2.54, "rms_fermi_velocity_1e5_m_per_s": 3.07, "resistivity_times_mean_free_path_1e-16_ohm_m2": 27.3, "lowest_plasma_frequency_eV": 2.14, "highest_plasma_frequency_eV": 2.72, "resistivity_times_mean_free_path_along_best_axis_1e-16_ohm_m2": 25.0, "resistivity_times_mean_free_path_along_worst_axis_1e-16_ohm_m2": 33.6}, "ground_state": {"method": "r²SCAN", "program": "dft", "energy_above_hull_meV_per_atom": 17, "magnetic_order": "none"}, "notes_on_the_results": {"notes": ["The plasma frequency is 2.72 eV in the ab plane and 2.14 along c, with a root mean square of 2.54. On their own k-mesh, these sums have 0.43 states per eV and atom at the Fermi level.", "The resistivity times λ is 25.0 × 10⁻¹⁶ Ω m² in the ab plane and 33.6 along c, with a harmonic mean of 27.3."]}, "run_times": {"this_property": ["r²SCAN single point with band energies, 11 runs (16 atoms, 196 k-points): from 14 s (bands at 40 k-points) to 72 s (bands at 320 k-points) on 16 vCPUs, summing to 8.1 min.", "BoltzTraP2, band interpolation and Boltzmann transport, 5 runs (16 atoms): from 3 s (11 bands, 40 irreducible k-points) to 16 s (12 bands, 1,309 irreducible k-points) on 4 vCPUs (AMD EPYC), summing to 36 s.", "Together these used 2.2 vCPU-hours."]}}